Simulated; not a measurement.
{"formula": "CsLi3(NO3)4", "space_group": "R32", "property": "relaxed structure and formation energy", "method": {"name": "r²SCAN", "program": "dft", "known_error": "On oxides and halides in our tests, it missed measured formation enthalpies by 0.07 eV per atom and volumes by 1% on average. Its competing phases and elements may have used any of our builds. Put on one zero, their energies agreed within 0.13 meV per atom in nine of ten, but about one magnetic run in fifty ended in another state."}, "notes": ["A learned potential took the relaxation's first steps, and DFT finished it. No distortion of lower symmetry was looked for, except any that an order of spins or orbitals brings, so the crystal may be unstable against one.", "The hull is built from a list of measured and predicted phases of these elements, in the same method. Most of those were relaxed by a learned potential and then loosely by DFT, which in a few left the potential's cell as it was.", "A label such as N1 counts that element's sites, in the structure's order.", "The formation energy is relative to bcc Cs, bcc Li, N₂ molecules and O₂ molecules.", "Our list of phases has no other structure of this formula, so none was compared.", "The gap in r²SCAN is typically 20 to 30% too narrow, by our tests."], "values": {"formation_energy_eV_per_atom": -0.97, "energy_above_hull_meV_per_atom": 70, "cohesive_energy_eV_per_atom": 3.9, "band_gap_eV": 3.08, "gap_is_direct": true, "least_direct_gap_eV": 3.08, "density_g_per_cm3": 2.72, "volume_Å3_per_atom": 12.26, "magnetic_order": "none", "dimensions_of_bonding": 3, "is_polar": false, "nearest_neighbours_Å": {"N–O": 1.24, "Li–O": 2.05, "Cs–O": 2.89}, "neighbours": {"Cs": "12 O (6 at 2.89 and 6 at 3.31 Å) and 6 N at 3.21 Å", "Li": "6 O (2 at 2.05 and 4 at 2.30 Å, the nearest two 88° apart) [LiO₆ octahedron, uneven bonds, angles 73 to 99°]", "N1": "3 O at 1.26 Å", "N2": "3 O (2 at 1.24 and 1 at 1.27 Å) and 2 Cs at 3.21 Å", "O1": "1 N at 1.27 Å, 2 Li at 2.30 Å and 2 Cs at 3.31 Å", "O2": "1 N at 1.26 Å and 2 Li at 2.30 Å", "O3": "1 N at 1.24 Å, 1 Li at 2.05 Å and 1 Cs at 2.89 Å"}, "shortest_distances_of_other_pairs_Å": {"Li–Li": 3.7}, "lowest_mixture_of_other_formulas": [{"formula": "LiNO3", "space_group": "R-3c", "share_of_atoms": 0.75, "formation_energy_eV_per_atom": -1.028, "structure_is_from": "the Materials Project"}, {"formula": "CsNO3", "space_group": "P3_1", "share_of_atoms": 0.25, "formation_energy_eV_per_atom": -1.072}], "energy_above_that_mixture_meV_per_atom": 70}, "structure": {"cell": {"a": 9.772, "c": 8.892}, "sites": [["Cs", "3a", 0, 0, 0], ["Li", "9d", 0.5363, 0, 0], ["N", "3b", 0, 0, 0.5], ["N", "9e", 0.4611, 0, 0.5], ["O", "9e", 0.5909, 0, 0.5], ["O", "9e", 0.8716, 0, 0.5], ["O", "18f", 0.0087, 0.2194, 0.7772]], "relaxed_in": "r²SCAN", "before_relaxation": {"source": "a calculated one from the Alexandria database", "space_group": "R32", "cell": {"a": 9.964, "c": 9.045}, "sites": [["Cs", "3a", 0, 0, 0], ["Li", "9d", 0.5333, 0, 0], ["N", "3b", 0, 0, 0.5], ["N", "9e", 0.4608, 0, 0.5], ["O", "9e", 0.5896, 0, 0.5], ["O", "9e", 0.8724, 0, 0.5], ["O", "18f", 0.0082, 0.2184, 0.7808]]}}, "notes_on_the_results": {"notes": ["Through its 6 O, Li shares edges with 2 Li, and corners with 6 N. Through its 3 O, N1 shares corners with 6 Li. Through its 3 O, N2 shares corners with 4 Li. That count leaves out Cs.", "No moments survive from a start with parallel spins.", "The band gap is direct, at the zone-boundary point k = (0, 1, 0.5). Here k is in the reciprocal axes of the conventional cell."]}, "run_times": {"relaxation_and_ground_state": ["The learned potential PET-MAD, first guess at the structure, which DFT may not use (20 atoms): 16 s on 4 vCPUs (AMD EPYC).", "r²SCAN single point, 2 runs (20 atoms): 19 s (54 k-points, spin-polarised) and 24 s (160 k-points) on 4 vCPUs (Intel Xeon).", "r²SCAN relaxation (20 atoms, 54 k-points, 5 steps): 19 s on 4 vCPUs (Intel Xeon).", "r²SCAN single point with band energies (20 atoms, 54 k-points, bands at 50 k-points): 10 s on 16 vCPUs (Intel Xeon).", "r²SCAN single point with band energies (20 atoms, 54 k-points, bands at 3 k-points): 10 s on 4 vCPUs (Intel Xeon).", "Together these used 8.5 vCPU-minutes."]}}